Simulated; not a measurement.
{"formula": "CaPdGa", "space_group": "Pbcm", "property": "plasma frequency and Fermi velocity", "method": {"name": "r²SCAN", "program": "The DFT code and BoltzTraP2 26.3.1", "known_error": "In our tests on 28 metals, its plasma frequencies missed the measured ones by 13% in the median and were mostly too high, most of all in the magnets Fe and FeSn, at 1.7 and 2.6 times the measured."}, "notes": ["BoltzTraP2 interpolated the bands from 2592 irreducible k-points. The sums over the Fermi surface are at 300 K, without spin–orbit coupling. The plasma frequency is Drude's, unscreened. All electrons are taken to have one mean free path λ, which isn't calculated. Correlations that make electrons heavier are left out."], "caution": "The crystal's structure or ground state is in some doubt; see the notes after the results.", "structure": {"cell": {"a": 5.586, "b": 7.878, "c": 5.577}, "sites": [["Ca", "4d", 0.1426, 0.0998, 0.25], ["Pd", "4d", 0.3679, 0.4734, 0.25], ["Ga", "4c", 0.6138, 0.25, 0]], "relaxed_in": "r²SCAN", "starting_structure": "a calculated one from the Alexandria database"}, "values": {"plasma_frequency_eV": 3.72, "rms_fermi_velocity_1e5_m_per_s": 5.65, "resistivity_times_mean_free_path_1e-16_ohm_m2": 22.5, "lowest_plasma_frequency_eV": 2.24, "highest_plasma_frequency_eV": 4.7, "resistivity_times_mean_free_path_along_best_axis_1e-16_ohm_m2": 16.1, "resistivity_times_mean_free_path_along_worst_axis_1e-16_ohm_m2": 45.3}, "ground_state": {"method": "r²SCAN", "program": "dft", "energy_above_hull_meV_per_atom": 27, "magnetic_order": "none"}, "notes_on_the_results": {"notes": ["The plasma frequency is 4.70 eV along b, 3.80 along c and 2.24 along a, with a root mean square of 3.72. On their own k-mesh, these sums have 0.34 states per eV and atom at the Fermi level.", "The resistivity times λ is 16.1 × 10⁻¹⁶ Ω m² along b, 20.3 along c and 45.3 along a, with a harmonic mean of 22.5.", "The remaining notes are on the crystal's structure and ground state.", "The crystal lies 27 meV per atom above another structure of this formula, one built by analogy with a form of CaPtGa, in space group Pnma."]}, "run_times": {"this_property": ["r²SCAN single point with band energies, 10 runs (12 atoms, 200 k-points): from 19 s (bands at 64 k-points) to 76 s (bands at 1,296 k-points) on 16 vCPUs (Intel Xeon), summing to 7.4 min.", "BoltzTraP2, band interpolation and Boltzmann transport, 5 runs (12 atoms): from 4 s (4 bands, 64 irreducible k-points) to 36 s (7 bands, 2,592 irreducible k-points) on 4 vCPUs (Intel Xeon), summing to 58 s.", "Together these used 2.0 vCPU-hours."]}}